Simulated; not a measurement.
{"material": "amorphous TeO₂", "defect": "Si in place of Te", "method": "These results are calculated by density functional theory, in the hybrid HSE06 unless a key names another functional. The film is modelled by 6 periodic cells, with no surface, which were chosen from 8 for a low energy and a wide gap. First the learned potential PET-MAD-S 1.6 quenched them from the melt at about 50 K/ps, with springs to keep hot anions from pairing. r²SCAN then aged each by keeping whichever of over 100 local disturbances lowered it, and r²SCAN+rVV10 relaxed it to zero stress. Plain r²SCAN then relaxed its atoms once more. Each site is a random Te atom of a cell. The film only relaxes about the defect, and isn't melted or annealed with it, so an impurity that was there during growth may be bonded otherwise. Our plane-wave PAW DFT code relaxed each charge at fixed volume and spin, first in r²SCAN (500 eV) from distorted starts and from the neighbouring charges' structures, and then in HSE06 (450 eV) from the best of those, at Γ. Spin–orbit coupling and zero-point motion are left out. Charged cells have Kumagai and Oba's correction, and vertical levels that of Gake et al., both in our own code, with the film's dielectric constants from perturbation theory in r²SCAN, at Γ in one to three of its cells.", "known_error": "In our tests, mostly on vacancies, H and main-group guests in oxides and nitrides, a site's thermodynamic level in HSE06 moved by 0.05 eV in VASP at the same structures (root mean square), by 0.2 in a cell four times as large, and by 0.2 with 60% more starts, which moved a mean of six sites by 0.1. Most hardly moved, and a few by 1 eV or more. Those starts moved HSE06's vertical levels by 0.4 eV, and formation energies in both HSE06 and r²SCAN by 0.2, apart from two sites in Si₃N₄. Where we compared them, HSE06's gaps of such cells lay from about 1.5 eV under measured ones (SiO₂ and AlN) to about 1 over (Nb₂O₅), so whether a level near an edge is in a real film's gap isn't settled.", "check_against_measurements": "In HSE06, eleven vertical levels in amorphous oxides were 0.9 eV from measured absorption, photoemission and detrapping energies (root mean square), which misses our bar of 0.6, though an absorption also has the attraction that these leave out. The error in a change was 1.2 eV, against 2.1 for predicting none. HSE06's thermodynamic levels in two silicate glasses failed against redox potentials in melts: under 80% of pairs were in order, and changes were worse than predicting none. A melt compensates each charge and these cells don't, and the errors follow the defect's charge, by about 1 eV for each unit.", "definitions": "A level is the Fermi level at which two relaxed charges are equal in energy, whatever barrier lies between them. A vertical level keeps the atoms of its first charge, and has no attraction between electron and hole. Each method's edges are its own highest filled and lowest empty levels of the same cell with nothing added. They can be tail states, and they and the film's own traps can lie on the miscoordinated atoms that a fast quench leaves. U is the level at which a charge gains an electron less that at which it loses one. It is given only at sites where every carrier is on or beside the defect, and the spin on the Si changes in both steps with no bond between anions made or broken, so its mean needn't be the difference of the mean levels. A carrier counts as spread if under about half of it lies in a sphere of 15 atoms' volume. So small a cell can't hold a shallow, hydrogen-like state. A state with no unpaired electron is spin-restricted. Each method has its own state of each charge, which is the lowest that it found, except that one with a spread carrier has to be 0.7 eV lower to count, and one with a carrier trapped elsewhere 0.5 eV. Charges that weren't tried can be lower, as the film itself can trap further carriers. A bond is any contact within 0.45 Å of the covalent radii's sum that no third atom bridges at over 80°. Formation energies have the Fermi level at the method's own valence edge, and exchange atoms with Si and trigonal Te. They leave out what the glass itself gained, where undoing the defect shows a gain. If the Si held all the change, its formal valence would be the charge plus 4. An atom's spin or share is that in its Voronoi cell.", "charges_tried": ["+1", "0", "−1", "−2"], "site": "4 of 6", "place_angstrom": [7.11, 2.78, 10.92], "bonds_of_the_Te_that_was_there_in_r2scan": "O at 1.90, O at 1.91, O at 2.06, O at 2.06 Å", "the_host_cells_atoms_by_number_of_bonds_in_r2scan": {"O": {"1": 3, "2": 59, "3": 6}, "Te": {"3": 8, "4": 15, "5": 11}}, "structure_before_relaxing_made_from_the_r2scan_host": {"lattice_angstrom": [[12.537, -0.058, 0.458], [-0.056, 11.544, 0.26], [0.458, 0.265, 11.559]], "positions_angstrom": {"O1": [10.78, 6.25, 7.0], "O2": [3.38, 7.62, 10.24], "O3": [12.35, 3.47, 6.59], "O4": [8.45, 5.75, 5.36], "O5": [10.99, 3.39, 11.59], "O6": [0.16, 9.71, 6.45], "O7": [2.92, 10.2, 11.82], "O8": [7.01, 1.0, 10.24], "O9": [11.35, 1.76, 4.79], "O10": [3.28, 4.28, 3.96], "O11": [6.28, 2.68, 6.14], "O12": [9.64, 2.76, 2.69], "O13": [7.9, 2.53, 0.79], "O14": [8.27, 0.73, 6.98], "O15": [9.73, 3.59, 6.33], "O16": [2.31, -0.44, 7.22], "O17": [4.28, 2.74, 9.45], "O18": [11.48, 2.67, 8.94], "O19": [4.43, 6.4, 12.42], "O20": [1.34, 10.95, 2.54], "O21": [1.52, 6.46, 3.62], "O22": [1.85, 5.16, 6.07], "O23": [5.46, 1.57, 0.75], "O24": [4.84, 11.61, 3.21], "O25": [7.72, 4.66, 2.72], "O26": [6.37, 2.29, 3.36], "O27": [4.58, 11.33, 9.63], "O28": [5.67, 8.5, 7.51], "O29": [2.14, 4.3, 10.76], "O30": [10.29, 7.3, 3.62], "O31": [10.35, 7.36, 0.86], "O32": [10.05, 8.6, 7.93], "O33": [11.82, 0.86, 2.49], "O34": [3.6, 8.21, 2.86], "O35": [6.98, 10.05, 10.44], "O36": [2.9, 8.18, 7.57], "O37": [4.67, 8.63, 0.32], "O38": [9.63, 0.25, 1.19], "O39": [6.56, 9.25, 3.88], "O40": [3.01, 2.3, 0.75], "O41": [5.58, 5.67, 7.06], "O42": [5.93, 11.35, 5.8], "O43": [8.91, 8.07, 10.22], "O44": [6.93, 10.94, 1.59], "O45": [7.34, 8.33, 0.96], "O46": [5.19, 3.94, 1.49], "O47": [10.16, 10.73, 6.66], "O48": [1.02, 9.2, 9.26], "O49": [8.82, 2.9, 9.76], "O50": [11.47, 10.47, 4.43], "O51": [7.74, 7.01, 8.02], "O52": [1.34, 2.24, 2.89], "O53": [12.22, 9.39, 1.2], "O54": [3.96, 9.32, 5.34], "O55": [3.1, 5.12, 8.42], "O56": [9.08, 9.53, 2.62], "O57": [1.91, 1.06, 9.57], "O58": [4.04, 6.66, 5.15], "O59": [2.25, 2.69, 7.28], "O60": [9.95, 11.22, 9.35], "O61": [6.67, 5.86, 0.29], "O62": [8.89, 8.91, 5.25], "O63": [5.78, 4.79, 4.5], "O64": [1.53, 4.6, 1.81], "O65": [11.48, 7.15, 9.66], "O66": [12.71, 0.88, 6.87], "O67": [0.73, 7.44, 10.99], "O68": [10.93, 4.95, 2.21], "Te69": [3.86, 4.52, 10.01], "Te70": [11.04, 2.03, 6.73], "Te71": [0.45, 0.61, 3.63], "Te72": [6.55, 11.16, 3.78], "Te73": [8.9, 10.4, 8.1], "Te74": [4.1, 9.6, 7.18], "Te75": [10.44, 2.04, 10.33], "Te76": [5.58, 5.74, 1.83], "Te77": [5.58, 11.17, 11.2], "Te78": [6.41, 1.03, 6.96], "Te79": [9.97, 0.86, 2.95], "Te80": [11.49, 6.75, 2.25], "Te81": [1.1, 4.16, 7.5], "Te82": [0.91, 10.87, 0.69], "Te83": [8.3, 8.12, 3.68], "Te84": [2.99, 7.88, 0.73], "Te85": [4.61, 2.18, 2.3], "Te86": [9.21, 4.03, 1.27], "Te87": [3.28, 1.3, 8.41], "Te88": [4.22, 4.83, 5.76], "Te89": [11.85, 8.58, 10.97], "Te90": [7.32, 3.64, 4.33], "Te91": [8.41, 10.08, 0.89], "Te92": [2.71, 7.94, 4.46], "Te93": [1.26, 2.94, 0.89], "Te94": [0.41, 11.0, 7.84], "Te95": [10.24, 5.22, 5.53], "Te96": [9.75, 6.88, 8.78], "Te97": [1.85, 7.46, 9.15], "Te98": [1.41, 4.57, 3.79], "Te99": [6.65, 7.13, 6.54], "Te100": [11.05, 9.24, 5.81], "Te101": [7.05, 8.03, 10.84], "Si102": [7.11, 2.78, 10.92]}}, "gap_in_hse06_ev": 3.91, "gap_in_r2scan_ev": 3.1, "levels": [{"charges": "+1/0", "above_valence_edge_in_hse06_ev": 0.67, "below_conduction_edge_in_hse06_ev": 3.24, "above_valence_edge_in_r2scan_ev": 0.34, "notes_on_hse06": ["Here a carrier lies mainly on the film's atoms beyond the defect's first neighbours at charge +1, in a trap that the film has anyway or that the defect made."]}, {"charges": "0/−1", "above_valence_edge_in_hse06_ev": 3.07, "below_conduction_edge_in_hse06_ev": 0.84, "above_valence_edge_in_r2scan_ev": 2.53, "notes_on_hse06": ["Here a carrier lies mainly on the film's atoms beyond the defect's first neighbours at charge −1, in a trap that the film has anyway or that the defect made."]}, {"charges": "−1/−2", "above_valence_edge_in_hse06_ev": 2.41, "below_conduction_edge_in_hse06_ev": 1.49, "above_valence_edge_in_r2scan_ev": 1.92, "notes_on_hse06": ["Here a carrier lies mainly on the film's atoms beyond the defect's first neighbours at charge −1 and −2, in a trap that the film has anyway or that the defect made."]}, {"charges": "0/−2", "above_valence_edge_in_hse06_ev": 2.74, "below_conduction_edge_in_hse06_ev": 1.17, "above_valence_edge_in_r2scan_ev": 2.22, "notes_on_hse06": ["Here a carrier lies mainly on the film's atoms beyond the defect's first neighbours at charge −2, in a trap that the film has anyway or that the defect made."]}], "states_in_hse06": [{"charge": "+1", "unpaired_electrons": 1, "carriers": "some trapped elsewhere in the film", "lowest_of_the_charges_tried_at_fermi_levels": "below 0.67 eV", "formation_energy_in_r2scan_ev": -6.15, "correction_included_in_hse06_ev": 0.0, "bonds_of_the_added_Si": "O at 1.60, O at 1.62, O at 1.63, O at 1.65 Å", "atoms_with_most_spin": [{"atom": "Te70", "spin": 0.25, "from_the_added_atom_angstrom": 6.1, "bonds": "O at 1.92, O at 1.95, O at 1.96, O at 2.05, O at 2.14, O at 2.37 Å"}, {"atom": "O18", "spin": 0.15, "from_the_added_atom_angstrom": 4.4, "bonds": "Te at 1.91, Te at 2.14 Å"}, {"atom": "O14", "spin": 0.15, "from_the_added_atom_angstrom": 5.1, "bonds": "Te at 1.95, Te at 2.22, Te at 2.37 Å"}, {"atom": "O9", "spin": 0.14, "from_the_added_atom_angstrom": 6.0, "bonds": "Te at 1.92, Te at 2.08 Å"}], "other_minima": [{"uncorrected_energy_over_this_in_hse06_ev": 0.39, "unpaired_electrons": 1}], "unpaired_electrons_tried_in_either_method": [1], "starts": {"HSE06": 3, "r²SCAN": 20}, "largest_force_ev_per_angstrom": 0.031, "relaxed_positions_of_atoms_that_moved_over_0.15_angstrom": {"O1": [10.78, 6.42, 6.54], "O2": [3.39, 7.77, 10.11], "O3": [12.36, 3.61, 6.88], "O4": [8.53, 5.6, 5.04], "O5": [11.19, 3.53, 11.53], "O6": [0.17, 10.33, 6.41], "O7": [2.33, 10.11, 12.04], "O8": [6.83, 0.91, 8.7], "O9": [11.32, 1.69, 5.23], "O10": [3.13, 4.09, 3.99], "O11": [6.39, 2.92, 6.5], "O12": [9.97, 2.94, 2.65], "O13": [7.91, 1.41, 2.18], "O14": [8.71, 1.45, 7.19], "O15": [9.79, 3.75, 6.33], "O16": [2.1, -0.21, 7.74], "O17": [5.26, 3.03, 9.04], "O18": [10.36, 3.04, 8.94], "O19": [4.86, 6.62, 12.16], "O20": [0.88, 10.58, 2.86], "O21": [1.52, 6.29, 3.44], "O22": [2.09, 5.17, 6.56], "O23": [5.88, 1.82, 0.72], "O24": [5.12, 11.73, 3.18], "O25": [7.46, 4.59, 2.69], "O26": [5.9, 2.5, 3.81], "O27": [3.87, 11.37, 10.07], "O28": [5.67, 8.66, 7.4], "O29": [3.85, 3.16, 11.45], "O30": [10.3, 7.62, 3.49], "O31": [10.24, 7.22, 0.76], "O32": [9.74, 8.37, 7.98], "O33": [11.88, 0.96, 2.78], "O34": [3.48, 8.06, 2.69], "O35": [7.93, 9.57, 10.25], "O36": [2.95, 8.14, 7.38], "O37": [4.21, 9.0, 0.28], "O38": [10.05, 0.51, 0.96], "O39": [6.59, 9.44, 4.01], "O40": [2.06, 0.73, 0.58], "O41": [5.01, 5.86, 7.25], "O42": [5.45, 11.1, 6.01], "O43": [9.0, 7.11, 10.27], "O44": [7.17, 11.17, 0.57], "O46": [5.01, 4.08, 1.72], "O47": [10.13, 10.81, 7.27], "O48": [0.83, 8.8, 8.96], "O49": [8.74, 2.32, 11.12], "O50": [11.12, 10.6, 4.73], "O51": [7.43, 6.69, 8.11], "O52": [1.76, 2.43, 2.42], "O53": [11.76, 9.19, 1.48], "O54": [3.87, 9.17, 5.12], "O55": [3.04, 4.75, 9.29], "O56": [8.8, 9.87, 2.48], "O57": [2.04, 1.98, 9.52], "O58": [3.86, 6.52, 4.99], "O59": [2.44, 2.56, 6.97], "O60": [9.48, 11.74, 9.79], "O61": [6.91, 5.75, 0.38], "O62": [8.89, 9.21, 5.3], "O63": [5.88, 5.04, 4.77], "O64": [1.76, 4.62, 1.34], "O65": [11.41, 6.66, 9.43], "O66": [12.38, 1.25, 7.97], "O67": [0.57, 7.31, 11.05], "O68": [11.18, 5.13, 2.11], "Te69": [4.6, 4.4, 10.16], "Te70": [10.92, 2.3, 7.01], "Te71": [0.07, 0.34, 3.96], "Te72": [6.44, 11.27, 4.44], "Te73": [8.36, 11.29, 8.35], "Te74": [4.16, 9.71, 6.86], "Te75": [10.54, 1.94, 10.48], "Te76": [5.91, 5.69, 1.97], "Te77": [3.98, 11.13, 11.9], "Te78": [7.14, 2.7, 8.15], "Te79": [9.79, 1.0, 2.73], "Te80": [11.59, 7.27, 2.1], "Te81": [1.31, 3.86, 7.7], "Te82": [0.3, 10.85, 1.09], "Te83": [8.35, 8.46, 3.62], "Te84": [3.0, 7.58, 0.67], "Te85": [4.82, 2.18, 2.3], "Te86": [9.78, 4.26, 1.27], "Te88": [3.97, 4.75, 5.74], "Te89": [11.73, 8.11, 10.62], "Te90": [7.26, 3.82, 4.46], "Te91": [8.46, 9.82, 0.33], "Te92": [2.56, 7.75, 4.28], "Te93": [1.59, 2.68, 0.54], "Te94": [0.18, 11.01, 8.12], "Te95": [10.35, 5.23, 5.22], "Te96": [9.66, 6.57, 8.46], "Te97": [2.09, 7.35, 8.86], "Te98": [1.42, 4.35, 3.2], "Te99": [6.35, 7.01, 6.65], "Te100": [10.65, 9.33, 6.23], "Te101": [7.28, 7.72, 10.76], "Si102": [7.85, 1.48, 12.23]}}, {"charge": "0", "unpaired_electrons": 0, "lowest_of_the_charges_tried_at_fermi_levels": "above 0.67 eV and below 2.74 eV", "formation_energy_in_r2scan_ev": -5.81, "bonds_of_the_added_Si": "O at 1.61, O at 1.63, O at 1.64, O at 1.64 Å", "unpaired_electrons_tried_in_either_method": [0], "starts": {"HSE06": 1, "r²SCAN": 17}, "largest_force_ev_per_angstrom": 0.031, "relaxed_positions_of_atoms_that_moved_over_0.15_angstrom": {"O1": [10.81, 6.49, 6.51], "O2": [3.38, 7.92, 10.05], "O3": [12.51, 3.58, 6.82], "O4": [8.62, 5.67, 4.96], "O5": [11.22, 3.58, 11.48], "O6": [0.11, 10.74, 6.55], "O7": [2.29, 10.11, 11.83], "O8": [6.71, 0.94, 8.75], "O9": [11.65, 1.76, 5.02], "O10": [2.97, 4.0, 4.09], "O11": [6.34, 3.02, 6.5], "O12": [10.0, 2.89, 2.58], "O13": [7.9, 1.34, 2.23], "O14": [8.47, 1.48, 7.13], "O15": [9.98, 3.75, 6.07], "O16": [2.3, -0.21, 7.91], "O17": [5.03, 3.0, 9.04], "O18": [10.12, 3.18, 8.94], "O19": [4.87, 6.62, 12.08], "O20": [0.85, 10.44, 2.66], "O21": [1.37, 6.23, 3.58], "O22": [2.19, 5.03, 6.77], "O23": [5.87, 1.85, 0.81], "O24": [5.13, 11.75, 3.25], "O25": [7.46, 4.6, 2.66], "O26": [5.93, 2.55, 3.85], "O27": [4.12, 11.52, 10.19], "O29": [3.87, 3.09, 11.64], "O30": [10.39, 7.56, 3.4], "O31": [10.37, 7.02, 0.64], "O32": [9.64, 8.41, 7.93], "O33": [11.93, 0.83, 2.61], "O34": [3.41, 7.93, 2.67], "O35": [7.89, 9.6, 10.22], "O36": [2.89, 8.15, 7.34], "O37": [4.21, 9.02, 0.33], "O38": [10.0, 0.48, 0.9], "O39": [6.67, 9.46, 3.97], "O40": [1.92, 0.7, 0.51], "O41": [4.9, 5.85, 7.28], "O42": [5.52, 11.05, 6.03], "O43": [8.99, 7.11, 10.22], "O44": [7.14, 11.2, 0.56], "O46": [4.96, 4.13, 1.81], "O47": [9.93, 10.94, 7.13], "O48": [0.78, 8.82, 8.82], "O49": [8.67, 2.4, 11.19], "O50": [11.22, 10.6, 4.73], "O51": [7.37, 6.62, 8.08], "O52": [1.66, 2.36, 2.43], "O53": [11.73, 9.09, 1.31], "O54": [3.9, 9.1, 5.09], "O55": [2.99, 4.9, 9.72], "O56": [8.88, 9.89, 2.43], "O57": [2.35, 2.09, 9.46], "O58": [3.76, 6.45, 4.99], "O59": [2.64, 2.48, 6.93], "O60": [9.36, 11.79, 9.74], "O61": [6.92, 5.76, 0.39], "O62": [9.0, 9.18, 5.24], "O63": [5.96, 5.14, 4.78], "O64": [1.73, 4.6, 1.42], "O65": [11.39, 6.69, 9.3], "O66": [12.68, 1.52, 8.27], "O67": [0.69, 7.27, 10.79], "O68": [11.25, 5.08, 2.14], "Te69": [4.6, 4.33, 10.33], "Te70": [11.06, 2.3, 6.77], "Te71": [0.2, 0.29, 3.8], "Te72": [6.49, 11.29, 4.47], "Te73": [8.21, 11.32, 8.32], "Te74": [4.12, 9.65, 6.84], "Te76": [5.92, 5.72, 1.99], "Te77": [3.93, 11.14, 11.98], "Te78": [7.16, 2.68, 8.1], "Te79": [9.81, 0.96, 2.67], "Te80": [11.66, 7.21, 2.03], "Te81": [1.34, 3.53, 7.78], "Te82": [0.24, 10.8, 0.93], "Te83": [8.39, 8.49, 3.56], "Te84": [2.99, 7.57, 0.56], "Te85": [4.81, 2.21, 2.39], "Te86": [9.83, 4.28, 1.26], "Te87": [3.6, 1.26, 8.41], "Te88": [3.86, 4.71, 5.82], "Te89": [11.76, 8.1, 10.52], "Te90": [7.29, 3.9, 4.48], "Te91": [8.46, 9.89, 0.24], "Te92": [2.51, 7.7, 4.27], "Te93": [1.55, 2.69, 0.56], "Te94": [0.38, 11.24, 8.3], "Te95": [10.45, 5.36, 5.11], "Te96": [9.64, 6.6, 8.37], "Te97": [2.05, 7.35, 8.87], "Te98": [1.31, 4.3, 3.25], "Te99": [6.26, 6.96, 6.65], "Te100": [10.66, 9.45, 6.29], "Te101": [7.29, 7.72, 10.75], "Si102": [7.83, 1.5, 12.27]}}, {"charge": "−1", "unpaired_electrons": 1, "carriers": "some trapped elsewhere in the film", "formation_energy_in_r2scan_ev": -3.29, "correction_included_in_hse06_ev": 0.12, "bonds_of_the_added_Si": "O at 1.61, O at 1.63, O at 1.64, O at 1.64 Å", "atoms_with_most_spin": [{"atom": "Te78", "spin": 0.61, "from_the_added_atom_angstrom": 4.5, "bonds": "O at 1.87, O at 1.90 Å"}, {"atom": "O11", "spin": 0.1, "from_the_added_atom_angstrom": 6.2, "bonds": "Te at 1.87, Te at 2.17 Å"}], "other_minima": [{"uncorrected_energy_over_this_in_hse06_ev": 0.25, "unpaired_electrons": 1}], "unpaired_electrons_tried_in_either_method": [1], "starts": {"HSE06": 3, "r²SCAN": 26}, "largest_force_ev_per_angstrom": 0.046, "relaxed_positions_of_atoms_that_moved_over_0.15_angstrom": {"O1": [10.92, 6.35, 6.6], "O2": [3.34, 7.98, 10.0], "O3": [12.55, 3.41, 6.68], "O4": [8.67, 5.7, 5.08], "O5": [11.24, 3.6, 11.5], "O6": [0.33, 10.78, 6.47], "O7": [2.28, 10.12, 11.79], "O8": [7.09, 1.47, 8.53], "O9": [11.46, 1.61, 4.95], "O10": [2.91, 3.99, 4.12], "O11": [6.55, 3.52, 6.54], "O12": [9.99, 2.85, 2.58], "O13": [7.88, 1.31, 2.24], "O14": [8.83, 1.36, 6.57], "O15": [9.98, 3.69, 6.02], "O16": [2.32, -0.28, 8.16], "O17": [4.7, 3.06, 9.06], "O18": [10.07, 3.22, 8.97], "O19": [4.85, 6.62, 12.03], "O20": [0.84, 10.39, 2.65], "O21": [1.29, 6.23, 3.63], "O22": [2.15, 4.98, 6.77], "O23": [5.85, 1.85, 0.84], "O24": [5.15, 11.76, 3.29], "O25": [7.52, 4.65, 2.66], "O26": [5.95, 2.56, 3.92], "O27": [4.28, 11.7, 10.4], "O28": [5.55, 8.62, 7.45], "O29": [3.81, 3.09, 11.76], "O30": [10.4, 7.57, 3.41], "O31": [10.37, 6.97, 0.64], "O32": [9.63, 8.28, 7.86], "O33": [11.9, 0.72, 2.59], "O34": [3.34, 7.92, 2.66], "O35": [7.94, 9.56, 10.21], "O36": [2.84, 8.16, 7.32], "O37": [4.19, 9.02, 0.31], "O38": [9.96, 0.45, 0.89], "O39": [6.71, 9.48, 4.05], "O40": [1.87, 0.69, 0.58], "O41": [4.8, 5.89, 7.3], "O42": [5.5, 11.08, 6.06], "O43": [8.97, 7.06, 10.19], "O44": [7.12, 11.2, 0.52], "O46": [5.0, 4.14, 1.86], "O47": [10.15, 10.76, 7.31], "O48": [0.69, 8.72, 8.73], "O49": [8.67, 2.4, 11.21], "O50": [11.24, 10.47, 4.74], "O51": [7.3, 6.57, 8.1], "O52": [1.58, 2.36, 2.49], "O53": [11.72, 9.06, 1.29], "O54": [3.87, 9.12, 5.08], "O55": [2.87, 5.04, 10.02], "O56": [8.88, 9.88, 2.46], "O57": [2.25, 2.1, 9.55], "O58": [3.71, 6.45, 4.98], "O59": [2.64, 2.42, 6.99], "O60": [9.45, 11.96, 9.6], "O61": [6.92, 5.77, 0.38], "O62": [9.04, 9.14, 5.29], "O63": [5.98, 5.22, 4.65], "O64": [1.65, 4.6, 1.48], "O65": [11.34, 6.59, 9.32], "O66": [12.71, 1.5, 8.37], "O67": [0.69, 7.24, 10.74], "O68": [11.19, 5.08, 2.21], "Te69": [4.49, 4.35, 10.43], "Te70": [10.95, 2.18, 6.69], "Te71": [0.18, 0.2, 3.79], "Te72": [6.5, 11.32, 4.53], "Te73": [8.33, 11.61, 8.1], "Te74": [4.05, 9.65, 6.85], "Te76": [6.0, 5.71, 2.04], "Te77": [3.91, 11.12, 12.1], "Te78": [7.42, 3.3, 8.17], "Te79": [9.79, 0.92, 2.66], "Te80": [11.64, 7.19, 2.03], "Te81": [1.21, 3.39, 7.75], "Te82": [0.22, 10.8, 0.91], "Te83": [8.41, 8.49, 3.6], "Te84": [2.98, 7.55, 0.5], "Te85": [4.83, 2.23, 2.45], "Te86": [9.81, 4.26, 1.26], "Te87": [3.61, 1.36, 8.55], "Te88": [3.79, 4.72, 5.83], "Te89": [11.73, 8.05, 10.49], "Te90": [7.31, 3.95, 4.55], "Te91": [8.44, 9.87, 0.23], "Te92": [2.47, 7.71, 4.26], "Te93": [1.48, 2.68, 0.62], "Te94": [0.42, 11.2, 8.26], "Te95": [10.49, 5.33, 5.13], "Te96": [9.62, 6.5, 8.37], "Te97": [2.03, 7.3, 8.85], "Te98": [1.23, 4.28, 3.3], "Te99": [6.19, 6.97, 6.68], "Te100": [10.72, 9.32, 6.32], "Te101": [7.29, 7.71, 10.74], "Si102": [7.81, 1.49, 12.28]}}, {"charge": "−2", "unpaired_electrons": 0, "carriers": "some trapped elsewhere in the film", "lowest_of_the_charges_tried_at_fermi_levels": "above 2.74 eV", "formation_energy_in_r2scan_ev": -1.37, "correction_included_in_hse06_ev": 0.44, "bonds_of_the_added_Si": "O at 1.63, O at 1.70, O at 1.71, O at 1.76, O at 1.76 Å", "trapped_pairs": [{"what": "a pair of electrons", "mainly_on": [{"atom": "Te78", "share": 0.61, "from_the_added_atom_angstrom": 3.9, "bonds": "O at 1.98, O at 1.99 Å"}]}], "other_minima": [{"uncorrected_energy_over_this_in_hse06_ev": 0.12, "unpaired_electrons": 0}], "unpaired_electrons_tried_in_either_method": [0, 2], "starts": {"HSE06": 2, "r²SCAN": 33}, "largest_force_ev_per_angstrom": 0.036, "relaxed_positions_of_atoms_that_moved_over_0.15_angstrom": {"O1": [10.69, 6.57, 6.89], "O3": [12.17, 3.66, 6.73], "O4": [8.33, 5.93, 5.35], "O5": [10.85, 3.2, 11.6], "O6": [-0.15, 10.05, 6.54], "O7": [3.04, 10.11, 12.07], "O8": [6.57, 1.15, 10.28], "O9": [11.21, 1.7, 4.48], "O13": [7.63, 2.7, 0.64], "O14": [8.38, 1.18, 7.43], "O15": [9.55, 3.96, 6.72], "O16": [2.16, -0.24, 7.04], "O17": [4.17, 2.69, 9.32], "O18": [10.76, 2.79, 8.94], "O20": [1.4, 10.91, 2.79], "O23": [5.58, 1.37, 0.96], "O24": [4.92, 11.61, 3.57], "O26": [6.54, 2.22, 3.42], "O27": [4.24, 11.29, 9.57], "O29": [2.28, 4.22, 10.86], "O32": [9.76, 8.83, 7.8], "O33": [11.95, 0.73, 2.4], "O35": [6.69, 10.09, 10.24], "O36": [2.97, 8.32, 7.49], "O37": [4.72, 8.5, 0.4], "O38": [9.92, 0.24, 1.0], "O39": [6.56, 9.21, 3.66], "O40": [3.07, 2.11, 0.89], "O41": [5.66, 5.69, 6.93], "O42": [6.02, 10.69, 6.08], "O43": [8.85, 8.3, 10.18], "O44": [7.29, 11.35, 1.13], "O45": [7.32, 8.66, 0.86], "O47": [9.77, 10.93, 6.46], "O48": [1.21, 9.29, 9.34], "O49": [8.91, 1.36, 10.5], "O50": [11.37, 10.58, 4.45], "O53": [12.38, 9.34, 1.38], "O54": [4.04, 9.21, 5.22], "O56": [9.06, 9.68, 2.5], "O57": [1.76, 1.19, 9.22], "O59": [2.32, 2.76, 6.96], "O60": [10.24, 11.31, 9.12], "O61": [6.72, 6.01, 0.39], "O62": [8.79, 8.96, 5.08], "O65": [11.5, 7.57, 9.48], "O66": [12.46, 1.18, 7.28], "Te70": [10.81, 2.34, 7.07], "Te72": [6.51, 11.0, 4.31], "Te73": [8.79, 10.82, 8.12], "Te74": [4.34, 9.7, 7.01], "Te75": [10.75, 1.66, 10.56], "Te77": [5.34, 11.19, 11.04], "Te78": [6.69, 2.11, 7.86], "Te79": [10.13, 0.86, 2.99], "Te82": [1.05, 10.8, 0.94], "Te83": [8.3, 8.18, 3.47], "Te84": [3.05, 7.74, 0.74], "Te85": [4.79, 2.1, 2.44], "Te86": [8.99, 3.93, 1.26], "Te87": [3.22, 1.25, 8.12], "Te89": [12.05, 8.68, 10.99], "Te90": [7.31, 3.58, 4.48], "Te91": [8.69, 10.17, 0.71], "Te93": [1.38, 2.84, 0.96], "Te94": [0.35, 11.21, 7.99], "Te95": [10.1, 5.38, 5.62], "Te96": [9.71, 7.19, 8.78], "Te97": [2.02, 7.59, 9.01], "Te100": [10.83, 9.42, 5.89], "Te101": [6.97, 8.16, 10.86], "Si102": [7.55, 1.55, 11.6]}}]}